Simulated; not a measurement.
{"fragment": "ZnCl2", "formula": "ZnCl2", "face": "Ni(111)", "about": "Part of a network of reactions for the thermal atomic layer deposition of Ni on itself. The slab was cut from the crystal at rev-vdW-DF2's lattice (a = 3.497 Å), and is 6.1 Å thick, with its lowest 50% of atoms held. It's a magnet in rev-vdW-DF2, with up to 0.7 μB on an atom, and the learned potentials that proposed its structures take no spin. In rev-vdW-DF2's tests of this slab with Cl, CO and an adatom, a finer k-mesh than the energies' moved an energy of adsorption by up to 0.01 eV (0.8%), a wider cell (where the site was the same) by 0.007 eV (0.4%), and more held layers by 0.01 eV (0.6%), where the percentages are of those energies' mean size. r²SCAN+rVV10 makes the clean slab a stronger magnet than rev-vdW-DF2 does (0.81 μB an atom against 0.65), and can stand apart on it: counted from CH₄ and H₂, it puts a C atom 0.48 eV higher, against at most 0.13 on the pure metals without spin.", "method": "Plane-wave PAW DFT. rev-vdW-DF2 made the structures and vibrations, from starts that learned potentials proposed, and r²SCAN+rVV10, optB88-vdW and RPBE are single points on those structures. optB88-vdW is close kin to rev-vdW-DF2, so their agreement shows little, and RPBE has no dispersion, so it binds large fragments too weakly. A star marks what is adsorbed. Each fragment is alone in its cell on a clean face, where a film that grows is crowded and rough. Energies are electronic, with no zero-point energy unless they say so. The slab is Ni64, with its lowest 32 atoms held, in a cell of 0.85 nm² by 22.5 Å, with a dipole correction. Its k-mesh is 2×2 shifted for structures and 3×3 shifted for energies, which are extrapolated from a Gaussian smearing of 0.2 eV. Each energy had a search for lower electronic states. rev-vdW-DF2's also tested for a magnet, and the other methods have spin only where it found one. Free molecules and solids were relaxed in rev-vdW-DF2 too, in cells and meshes of their own, and each method has one cutoff for them and the slab. Atoms count as bonded within 1.22 times the sum of their covalent radii plus 0.1 Å, and hollows of different stacking aren't told apart. Wavenumbers are with the slab held still, so by the reduced mass the stretch of a bond to one of its atoms is too low, by up to about half where that atom is much the lighter.", "search": "The learned potential PET-MAD relaxed 112 starts, which were made by docking it at random sites. It then tried 64 changes to the lowest. Another learned potential relaxed 144 more starts. DFT relaxed 4 of the proposed structures.", "known_errors": ["Against 9 binding energies of H, O and small molecules on Ru, Rh and Ir, derived from measurements, the mean absolute error was 0.33 eV (29% of the mean size) in rev-vdW-DF2, 0.49 (43%) in r²SCAN+rVV10, 0.33 (29%) in optB88-vdW and 0.29 (25%) in RPBE. In rev-vdW-DF2, all of them were too strong. RPBE's error is mostly that of NH₃ and two alkanes, which it binds too weakly or not at all. In rev-vdW-DF2, 7 differences between them of over 0.2 eV (0.61 on average) were 25% off, and 100% had the right sign. So rev-vdW-DF2 missed our pass mark (0.2 eV and 25%, with differences under 50% off and 85% right in sign). Trends between faces are barely tested. No measured case had a halogen, a precursor or a large ligand, or was on Mo or a compound.", "In all 26 whole reactions that were checked against tabulated enthalpies (of metal halides, carbonyls and RuO₄), all four methods put the way from the gaseous precursor to the film too far uphill, by a mean 1.6 to 1.9 eV a molecule (47% to 57% of the mean size). Their spread doesn't show this error, and how it's shared among the steps is unknown.", "A random 75 early fragments were searched again, about three times as hard and from another seed. In rev-vdW-DF2 that found a state over 0.1 eV lower (3% of a mean formation energy) in 6 of them, by at most 0.8 eV. The larger ones among them had had about 50 to 65 starts on PET-MAD, where later ones have 112."], "first_starts_that_became_something_else_on_PET-MAD": {"ZnCl* + Cl*": 44, "Zn* + 2 Cl*": 32}, "adsorption_energy_eV": {"reaction": "ZnCl2(g) → ZnCl2*", "rev-vdW-DF2": -1.69, "r²SCAN+rVV10": -2.07, "optB88-vdW": -1.75, "RPBE": -0.55, "range": "1.52 eV, 100% of their mean size (0.38 eV without RPBE)", "signs": "agree"}, "formation_energy_eV": {"reaction": "Zn(solid) + 2 HCl(g) → ZnCl2* + H2(g)", "rev-vdW-DF2": -2.48, "r²SCAN+rVV10": -2.79, "optB88-vdW": -2.62, "RPBE": -1.61, "range": "1.18 eV, 50% of their mean size (0.31 eV without RPBE)", "signs": "agree"}, "desorption": {"about": "Whole, by detailed balance with an ideal gas, assuming that every collision sticks with no barrier, on 15 sites a nm². It may react sooner. The adsorbate's atoms vibrate harmonically on a rigid slab, with imaginary modes and those under 50 cm⁻¹ raised to that, which understates the entropy of what is loosely bound.", "°C": [200, 300, 400], "rev-vdW-DF2_zero_point_change_on_adsorbing_eV": 0.01, "free_energy_of_adsorption_at_10_Pa_eV": {"rev-vdW-DF2": [-0.55, -0.32, -0.09], "r²SCAN+rVV10": [-0.93, -0.7, -0.47], "optB88-vdW": [-0.61, -0.38, -0.16], "RPBE": [0.59, 0.82, 1.04]}, "log10_rate_constant_per_s": {"rev-vdW-DF2": [-2.0, 1.0, 3.1], "r²SCAN+rVV10": [-6.0, -2.3, 0.2], "optB88-vdW": [-2.7, 0.4, 2.6], "RPBE": [10.1, 11.0, 11.6], "range": [16.1, 13.3, 11.4], "range_without_RPBE": [4.0, 3.3, 2.9]}}, "in_rev-vdW-DF2": {"bonded": "Zn to 3 Ni; Cl to 1 Ni (×2)", "bonds_to_the_slab_Å": {"Zn1–Ni(s)": [2.43, 2.46, 2.46], "Cl2–Ni(s)": [2.31], "Cl3–Ni(s)": [2.31]}, "own_bonds_Å": {"Zn1–Cl2": 2.36, "Zn1–Cl3": 2.36}, "bader_charge_e": -0.34, "bader_charges_e": {"Zn1": 0.66, "Cl2": -0.5, "Cl3": -0.5}, "work_function_eV": {"clean": 5.33, "with_it": 5.34}, "d_band_centre_of_the_bonded_atoms_when_clean_eV": -1.46, "moment_of_the_cell_μB": {"clean": 41.45, "with_it": 41.09}, "largest_move_of_a_slab_atom_Å": 0.18, "wavenumbers_cm-1": "44 50 54 74 141 147 166 226 247", "poses_and_their_eV_above_it_on_the_structures_mesh": [["Zn to 3 Ni; Cl to 1 Ni (×2)", 0.0], ["Zn to 4 Ni; Cl to 1 Ni (×2)", 0.04]], "structure_Å": "Zn1 0.00 0.00 1.91; Cl2 -0.05 2.30 2.44; Cl3 1.96 -1.22 2.43; Ni(s) -1.39 0.61 -0.02; Ni(s) -0.16 -1.53 -0.02; Ni(s) 1.16 0.65 -0.12; Ni(s) -0.12 2.75 0.17; Ni(s) 2.34 -1.50 0.17"}, "doubts": ["Some of these results are doubtful; see the notes after them."], "notes_on_the_results": {"doubts": ["In DFT 2 of its 4 starts didn't stay whole, and the lowest of those became Zn* + 2 Cl*, so this minimum may be a high and short-lived one, whose energy is no guide to how strongly the face binds it."]}, "run_times": ["a search for a fragment's poses with the learned potential PET-MAD (67 atoms): 229 s on 16 vCPUs (AMD EPYC).", "relaxations with a learned potential, and not DFT (67 atoms): 19 s on one shared H100.", "rev-vdW-DF2 relaxation of a slab, 5 runs (64 to 67 atoms): 78 to 331 s each on 16 vCPUs (AMD EPYC, Intel Xeon).", "rev-vdW-DF2 single point on a slab, with a search for lower electronic states, 4 runs (64 to 67 atoms): 145 to 187 s each on 16 vCPUs (AMD EPYC, Intel Xeon).", "r²SCAN+rVV10 single point on a slab, with a search for lower electronic states, 2 runs (64 to 67 atoms): 550 to 565 s each on 16 vCPUs (AMD EPYC, Intel Xeon).", "optB88-vdW single point on a slab, with a search for lower electronic states, 2 runs (64 to 67 atoms): 158 to 233 s each on 16 vCPUs (AMD EPYC, Intel Xeon).", "RPBE single point on a slab, with a search for lower electronic states, 2 runs (64 to 67 atoms): 185 to 316 s each on 16 vCPUs (AMD EPYC, Intel Xeon).", "rev-vdW-DF2 force constants of an adsorbate by finite differences in the DFT code (67 atoms): 354 s on 16 vCPUs (Intel Xeon)."]}